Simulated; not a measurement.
{"material": "amorphous SiO₂/largely crystalline HfO₂ with an oxide layer of 50% Li and 50% Ta", "family": "dipole layers between amorphous silica and largely crystalline hafnia", "design": {"dopant": "Li", "codopant": "Ta", "share": 50}, "added_cations_1e14_per_cm2": {"Li": 3.63, "Ta": 3.63}, "method": "Learned potentials made this structure. NEP89 quenched the two films, and PET-MAD relaxed them, and then, with every mass set to 25 u, melted the middle of the stack at 5000 K, held it at 3200 K for 4.5 ps, cooled it to 1400 K in 9 ps and then to 100 K, and relaxed it. r²SCAN at 500 eV (PAW, Γ point, dipole correction) then relaxed it for up to 12 steps, towards 0.12 eV/Å. Atoms tagged 0 stayed where the potentials put them, and those tagged 2 moved as one body. The undoped stacks' and crystalline oxides' values were calculated beforehand in the DFT code, with the same PAW files. A threshold shift is the vacuum step of a blank, which is the same stack with a layer of HfO₂, less this stack's.", "check_against_measurements": "This method missed its check: for six elements, differences between mean shifts were 0.32 V off, where 0.25 was allowed and predicting no change gives 0.44. That supports a large change's direction, and not its size. The other quantities are unchecked. No measured shift was compared for Li.", "limits": "There is no silicon channel, gate metal or fixed charge, and the layer was put at the interface by hand. The potentials have no explicit long-range electrostatics. PET-MAD's energies favour large dipoles more than r²SCAN's do, so it probably exaggerates differences between layers. The slab's free faces can set its gap. The melt's height is fixed by an assumed volume for each oxide, which the added thickness mostly repeats.", "note": "This is one small glass. Its step scatters from glass to glass by 0.6 to 1.2 V, depending on the layer, so only the mean of many is a prediction. A state's shares are as the DFT code divides it among the atoms, and another division would give other shares.", "zero_of_the_shifts": "The blank only adds HfO₂ to HfO₂, which should shift nothing, yet its vacuum step lies 0.26 ± 0.05 V from that of the stack with no layer, for an unknown cause. So the zero of these shifts is unsure by about that much, and those from the blank were mostly more negative than the measured ones.", "threshold_shift_of_all_cells_V": {"mean": -0.584, "standard_error": 0.069, "cells": 128, "mean_from_the_stack_with_no_layer": -0.319}, "r2SCAN": {"vacuum_step_hafnia_less_silica_eV": -1.621, "slab_gap_eV": 4.355, "highest_filled_state_shares": {"O": 0.96, "Si": 0.0, "Hf": 0.01, "Ta": 0.02, "Li": 0.01}, "lowest_empty_state_shares": {"O": 0.41, "Si": 0.0, "Hf": 0.56, "Ta": 0.03, "Li": 0.0}, "threshold_shift_V": 0.128, "largest_force_left_eV_per_angstrom": 0.105, "dopants": {"Li": {"effective_coordination_number": 3.26, "oxygen_bond_angstrom": 1.992, "share_of_its_oxygens_on_Si": 0.15, "share_of_its_oxygens_on_Hf": 0.92}, "Ta": {"effective_coordination_number": 4.62, "oxygen_bond_angstrom": 1.914, "share_of_its_oxygens_on_Si": 0.5, "share_of_its_oxygens_on_Hf": 0.33}}, "Si_O_Si_bridges": 40, "oxygens_on_one_Si": 16, "O_O_bonds": 0}, "HSE06_on_that_structure": {"vacuum_step_hafnia_less_silica_eV": -1.751, "slab_gap_eV": 5.4}, "structure_from_the_learned_potentials": {"cell_angstrom": [10.5, 10.5, 29.0], "elements": "O Si Si O O Si Si O O Si O O Si O O O O O Si O O O O O O O O O Si O O Si O O O Si Si O O O Si O O O Si O O Si O O Si Si Si O Si O O O O Si O O Si Si Si O Si Si O O O O Hf Hf O Hf Hf O O O Hf Hf O O O O O O O O O O Hf O O O Hf Hf Hf O O O O O O Hf O Hf O O O O O O O O O Hf Hf Hf O O O Hf O O O Hf O O Hf Hf Hf O O Hf O O Hf O O Hf O Hf O O O Ta O Li O O Li Li Li O O O O Ta O O Ta Ta", "tags": "10001011111010010011000010101010111011110000100001011100011010100010011012111211221212221212222112122111222112121122222121111112121121222211112211111111111111111111", "positions_angstrom": [[10.177, 0.217, 10.086], [2.773, 7.508, 6.375], [5.548, 6.995, 7.179], [3.584, 1.217, 8.12], [2.401, 1.667, 10.329], [3.217, 6.475, 8.885], [9.066, 6.73, 13.001], [1.301, 4.119, 11.003], [1.762, 7.515, 12.531], [6.131, 10.47, 11.036], [7.547, 2.535, 9.605], [2.497, 7.604, 7.974], [1.858, 2.659, 11.49], [8.548, 8.969, 6.217], [0.393, 4.509, 6.953], [4.638, 0.008, 10.308], [6.854, 7.806, 7.691], [10.115, 5.268, 9.316], [3.845, 1.306, 9.699], [3.161, 9.387, 16.2], [9.142, 8.653, 8.787], [6.147, 5.694, 6.417], [2.276, 0.732, 5.987], [8.913, 0.657, 7.754], [9.642, 8.136, 12.472], [10.33, 0.14, 5.61], [0.554, 1.974, 12.07], [8.212, 4.478, 7.661], [10.27, 0.644, 11.671], [4.796, 1.503, 5.837], [9.923, 5.718, 12.057], [2.027, 4.667, 6.907], [4.376, 7.509, 12.451], [8.781, 1.009, 12.18], [4.724, 2.58, 10.091], [0.05, 9.358, 9.207], [6.061, 3.371, 9.753], [2.955, 2.62, 12.693], [6.262, 1.357, 11.877], [3.196, 5.402, 13.182], [6.69, 4.342, 7.118], [7.545, 0.778, 5.493], [4.416, 7.71, 6.222], [2.776, 3.269, 6.497], [6.629, 9.269, 18.657], [5.593, 3.934, 8.26], [2.401, 5.958, 5.939], [9.656, 5.201, 7.769], [9.346, 6.672, 7.158], [9.183, 3.517, 11.241], [8.824, 0.057, 6.222], [2.872, 1.969, 14.168], [0.622, 8.465, 11.918], [0.771, 8.376, 10.279], [1.202, 10.078, 6.315], [2.55, 5.073, 8.395], [4.798, 6.534, 8.539], [6.304, 9.216, 12.045], [3.059, 6.464, 10.501], [6.364, 1.635, 6.25], [6.514, 4.04, 11.154], [6.475, 1.238, 7.833], [10.246, 4.659, 10.863], [3.366, 1.736, 6.604], [7.773, 1.135, 8.816], [0.888, 9.844, 7.905], [3.045, 6.62, 12.123], [8.456, 7.984, 7.483], [6.737, 3.186, 6.005], [2.874, 3.238, 15.225], [7.306, 10.489, 9.888], [1.851, 8.677, 5.721], [4.452, 1.016, 19.316], [4.608, 2.274, 23.081], [5.735, 9.006, 14.781], [7.786, 3.304, 19.253], [3.771, 7.681, 17.346], [2.857, 1.126, 23.505], [4.156, 4.1, 17.15], [0.23, 9.143, 17.509], [2.855, 10.192, 21.977], [6.361, 10.19, 21.976], [4.751, 6.378, 18.435], [4.608, 3.527, 21.499], [8.325, 6.74, 17.384], [6.36, 8.817, 23.446], [9.858, 8.816, 23.457], [8.119, 8.779, 21.494], [9.318, 2.077, 19.106], [2.856, 6.378, 23.506], [5.391, 9.176, 17.548], [4.608, 0.802, 21.69], [9.856, 4.936, 21.982], [8.108, 6.055, 21.686], [6.359, 1.125, 23.504], [2.818, 5.098, 19.87], [9.944, 7.458, 16.283], [4.608, 7.525, 23.078], [1.035, 5.648, 18.953], [1.1, 8.779, 21.494], [8.11, 3.529, 21.497], [9.276, 1.006, 16.123], [6.665, 5.046, 19.768], [6.116, 10.342, 19.786], [1.107, 0.806, 21.689], [2.855, 4.938, 21.984], [4.607, 6.052, 21.691], [1.127, 8.961, 19.417], [7.973, 9.779, 17.977], [6.36, 3.567, 23.452], [2.279, 7.468, 18.65], [8.11, 0.806, 21.686], [7.519, 2.977, 13.882], [9.571, 4.891, 19.705], [1.107, 3.527, 21.502], [2.854, 8.818, 23.446], [6.358, 6.377, 23.504], [8.11, 2.272, 23.079], [6.358, 4.939, 21.981], [9.608, 0.436, 18.042], [4.609, 8.777, 21.494], [3.134, 6.534, 15.918], [3.259, 2.61, 19.225], [8.334, 6.641, 19.346], [6.564, 1.07, 15.906], [10.103, 10.16, 19.878], [4.152, 1.075, 17.334], [8.11, 7.525, 23.077], [4.191, 1.051, 14.498], [9.854, 3.564, 23.455], [1.347, 10.11, 15.87], [3.992, 5.125, 15.006], [1.104, 7.526, 23.078], [1.617, 1.077, 14.583], [9.855, 6.373, 23.506], [9.858, 10.187, 21.979], [9.858, 1.122, 23.507], [1.106, 6.053, 21.69], [4.602, 4.426, 19.05], [2.865, 10.162, 19.806], [0.362, 8.674, 15.024], [2.581, 2.61, 17.306], [2.858, 3.567, 23.457], [1.107, 2.272, 23.084], [7.46, 6.801, 12.723], [9.122, 6.541, 14.631], [0.73, 10.013, 12.34], [8.281, 2.54, 15.671], [7.671, 3.462, 17.232], [7.455, 5.924, 15.683], [1.213, 1.034, 17.464], [0.602, 6.124, 17.034], [0.376, 4.422, 16.356], [0.662, 2.628, 19.766], [5.02, 7.34, 20.134], [10.254, 7.322, 19.502], [5.906, 2.561, 19.275], [1.175, 3.823, 18.017], [9.666, 3.611, 15.372], [5.958, 7.798, 13.331], [5.664, 6.182, 14.643], [6.741, 7.863, 19.432], [5.096, 0.046, 15.835], [7.678, 2.635, 12.056]]}, "structure_after_r2SCAN": {"cell_angstrom": [10.5, 10.5, 29.0], "elements": "O Si Si O O Si Si O O Si O O Si O O O O O Si O O O O O O O O O Si O O Si O O O Si Si O O O Si O O O Si O O Si O O Si Si Si O Si O O O O Si O O Si Si Si O Si Si O O O O Hf Hf O Hf Hf O O O Hf Hf O O O O O O O O O O Hf O O O Hf Hf Hf O O O O O O Hf O Hf O O O O O O O O O Hf Hf Hf O O O Hf O O O Hf O O Hf Hf Hf O O Hf O O Hf O O Hf O Hf O O O Ta O Li O O Li Li Li O O O O Ta O O Ta Ta", "tags": "10001011111010010011000010101010111011110000100001011100011010100010011012111211221212221212222112122111222112121122222121111112121121222211112211111111111111111111", "positions_angstrom": [[10.174, 0.233, 10.071], [2.773, 7.508, 6.375], [5.548, 6.995, 7.179], [3.584, 1.217, 8.12], [2.385, 1.667, 10.262], [3.217, 6.475, 8.885], [9.146, 6.845, 12.869], [1.358, 4.188, 10.91], [1.859, 7.603, 12.506], [6.159, 10.537, 11.004], [7.548, 2.54, 9.6], [2.497, 7.604, 7.974], [1.909, 2.735, 11.38], [8.548, 8.969, 6.217], [0.393, 4.509, 6.953], [4.657, 0.039, 10.311], [6.854, 7.806, 7.691], [10.115, 5.268, 9.316], [3.85, 1.318, 9.686], [3.48, 9.687, 15.906], [9.142, 8.653, 8.787], [6.147, 5.694, 6.417], [2.276, 0.732, 5.987], [8.913, 0.657, 7.754], [9.721, 8.244, 12.328], [10.33, 0.14, 5.61], [0.619, 2.064, 12.014], [8.212, 4.478, 7.661], [10.337, 0.72, 11.633], [4.796, 1.503, 5.837], [10.028, 5.783, 12.021], [2.027, 4.667, 6.907], [4.466, 7.637, 12.446], [8.856, 1.1, 12.177], [4.727, 2.592, 10.084], [0.05, 9.358, 9.207], [6.055, 3.387, 9.738], [3.116, 2.809, 12.454], [6.319, 1.419, 11.842], [3.352, 5.478, 13.098], [6.69, 4.342, 7.118], [7.545, 0.778, 5.493], [4.416, 7.71, 6.222], [2.776, 3.269, 6.497], [7.001, 9.638, 18.36], [5.593, 3.934, 8.26], [2.401, 5.958, 5.939], [9.656, 5.201, 7.769], [9.346, 6.672, 7.158], [9.24, 3.572, 11.17], [8.824, 0.057, 6.222], [3.166, 2.188, 13.926], [0.737, 8.557, 11.874], [0.86, 8.418, 10.24], [1.202, 10.078, 6.315], [2.55, 5.073, 8.395], [4.798, 6.534, 8.539], [6.407, 9.287, 11.972], [3.111, 6.517, 10.493], [6.364, 1.635, 6.25], [6.531, 4.102, 11.098], [6.475, 1.238, 7.833], [10.309, 4.713, 10.836], [3.366, 1.736, 6.604], [7.773, 1.135, 8.816], [0.888, 9.844, 7.905], [3.152, 6.721, 12.1], [8.456, 7.984, 7.483], [6.737, 3.186, 6.005], [3.153, 3.425, 15.009], [7.331, 10.494, 9.87], [1.851, 8.677, 5.721], [4.871, 1.385, 18.964], [5.022, 2.717, 22.72], [5.98, 9.177, 14.659], [8.174, 3.753, 18.892], [4.143, 8.0, 16.992], [3.271, 1.568, 23.144], [4.479, 4.399, 16.855], [0.528, 9.476, 17.195], [3.269, 10.634, 21.617], [6.774, 10.633, 21.615], [5.141, 6.713, 18.081], [5.022, 3.97, 21.138], [8.594, 7.09, 17.184], [6.774, 9.26, 23.085], [10.272, 9.259, 23.096], [8.533, 9.222, 21.134], [9.644, 2.468, 18.734], [3.27, 6.821, 23.146], [5.711, 9.57, 17.322], [5.022, 1.245, 21.329], [10.269, 5.379, 21.621], [8.521, 6.498, 21.326], [6.773, 1.568, 23.143], [3.203, 5.495, 19.511], [10.16, 7.792, 16.021], [5.021, 7.967, 22.717], [1.396, 6.048, 18.606], [1.514, 9.221, 21.134], [8.524, 3.972, 21.136], [9.6, 1.348, 15.813], [7.061, 5.465, 19.447], [6.583, 10.794, 19.443], [1.521, 1.248, 21.328], [3.268, 5.38, 21.624], [5.02, 6.495, 21.33], [1.53, 9.379, 19.059], [8.362, 10.041, 17.64], [6.773, 4.009, 23.091], [2.654, 7.852, 18.296], [8.524, 1.248, 21.325], [7.616, 3.271, 13.736], [9.962, 5.31, 19.369], [1.52, 3.97, 21.141], [3.267, 9.26, 23.085], [6.771, 6.82, 23.144], [8.524, 2.715, 22.719], [6.771, 5.381, 21.62], [9.943, 0.796, 17.711], [5.023, 9.22, 21.134], [3.39, 6.787, 15.69], [3.644, 2.949, 18.936], [8.712, 7.106, 19.123], [6.915, 1.346, 15.642], [10.516, 10.588, 19.539], [4.488, 1.421, 17.003], [8.523, 7.967, 22.716], [4.523, 1.317, 14.197], [10.267, 4.007, 23.095], [1.654, 10.332, 15.57], [4.259, 5.31, 14.89], [1.518, 7.968, 22.718], [1.92, 1.28, 14.303], [10.268, 6.816, 23.146], [10.272, 10.629, 21.619], [10.271, 1.564, 23.146], [1.519, 6.496, 21.33], [4.977, 4.786, 18.74], [3.277, 10.562, 19.461], [0.638, 8.912, 14.732], [2.874, 2.892, 17.055], [3.271, 4.01, 23.096], [1.521, 2.714, 22.723], [7.556, 6.875, 12.542], [9.233, 6.772, 14.498], [0.847, 10.114, 12.268], [8.624, 2.897, 15.371], [8.036, 3.946, 16.86], [7.688, 6.11, 15.704], [1.545, 1.311, 17.179], [0.857, 6.472, 16.719], [0.693, 4.77, 15.983], [0.975, 3.066, 19.431], [5.348, 7.733, 19.774], [10.654, 7.741, 19.207], [6.309, 2.978, 18.902], [1.521, 4.186, 17.703], [10.026, 3.892, 14.938], [6.104, 7.894, 13.245], [5.928, 6.35, 14.585], [7.066, 8.266, 19.19], [5.433, 0.35, 15.559], [7.738, 2.713, 11.961]]}, "run_times": ["melt and quench of 2 cells with the learned potential PET-MAD, 64 runs (164 atoms): 1,994 to 6,087 s each on 4 vCPUs (AMD EPYC, Intel Xeon).", "r²SCAN relaxation, 128 runs (164 atoms): 133 to 857 s each on 16 vCPUs (AMD EPYC, Intel Xeon).", "HSE06 single point, 4 runs (164 atoms): 592 to 781 s each on 16 vCPUs (AMD EPYC, Intel Xeon)."]}